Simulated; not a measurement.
{"formula": "MnPt6In", "space_group": "Fm-3m", "property": "plasma frequency and Fermi velocity", "method": {"name": "r²SCAN", "program": "The DFT code and BoltzTraP2 26.3.1", "known_error": "In our tests on 28 metals, its plasma frequencies missed the measured ones by 13% in the median and were mostly too high, most of all in the magnets Fe and FeSn, at 1.7 and 2.6 times the measured."}, "notes": ["BoltzTraP2 interpolated the bands from 540 irreducible k-points. The sums over the Fermi surface are at 300 K, without spin–orbit coupling, averaged over magnetic domains. The plasma frequency is Drude's, unscreened. All electrons are taken to have one mean free path λ, which isn't calculated. Correlations that make electrons heavier are left out.", "These are the figures of the magnetic order that is given, and can change much with that order.", "The remaining notes are on the crystal's structure and ground state.", "r²SCAN can give a metal moments that are too large, or that the real one lacks, and can choose the wrong order."], "caution": "The crystal's structure or ground state is in some doubt; see the notes after the results.", "structure": {"cell": {"a": 7.937}, "sites": [["Mn", "4a", 0, 0, 0], ["Pt", "24d", 0, 0.25, 0.25], ["In", "4b", 0.5, 0.5, 0.5]], "relaxed_in": "r²SCAN", "starting_structure": "a calculated one, made by putting other elements into a structure from the Materials Project or the Crystallography Open Database and relaxing it with the learned potential PET-OMat"}, "values": {"plasma_frequency_eV": 4.76, "rms_fermi_velocity_1e5_m_per_s": 3.79, "resistivity_times_mean_free_path_1e-16_ohm_m2": 8.89}, "ground_state": {"method": "r²SCAN", "program": "dft", "energy_above_hull_meV_per_atom": 22, "magnetic_order": "antiferromagnetic"}, "notes_on_the_results": {"notes": ["On their own k-mesh, these sums have 0.94 states per eV and atom at the Fermi level.", "The remaining notes are on the crystal's structure and ground state.", "Another structure of this formula, one from Alexandria in space group P4/mmm, lies 17 meV per atom below the crystal."]}, "run_times": {"this_property": ["r²SCAN single point with band energies, 8 runs (16 atoms, 392 k-points, spin-polarised): from 25 s (bands at 40 k-points) to 86 s (bands at 320 k-points) on 16 vCPUs (AMD EPYC), summing to 6.7 min.", "BoltzTraP2, band interpolation and Boltzmann transport, 4 runs (16 atoms, 20 bands): from 5 s (40 irreducible k-points) to 10 s (540 irreducible k-points) on 4 vCPUs (AMD EPYC), summing to 27 s.", "Together these used 1.8 vCPU-hours."]}}